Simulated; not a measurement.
{"formula": "AgGaSiSe4", "space_group": "I-4", "property": "band gap under pressure", "method": {"name": "r²SCAN+rVV10, from cells of slightly less and more volume with the shape and atoms relaxed, at 0 K", "program": "dft", "known_error": "In our tests of r²SCAN on nine mostly stiff crystals without moments, the gap's dE/d ln V was on average 1.0 eV from the measured one and its dE/dP 7 meV per GPa, though a soft crystal's error per GPa can be many times that."}, "notes": ["The remaining notes are on the crystal's structure and ground state.", "r²SCAN+rVV10 puts Cu's and Ag's filled d levels too high, so such a compound's gap is typically 0.6 to 1.1 eV too narrow, and can close."], "structure": {"cell": {"a": 5.913, "c": 9.972}, "sites": [["Ag", "2a", 0, 0, 0], ["Ga", "2b", 0, 0, 0.5], ["Si", "2c", 0, 0.5, 0.25], ["Se", "8g", 0.2249, 0.2444, 0.3587]], "relaxed_in": "r²SCAN+rVV10", "starting_structure": "a calculated one from the Alexandria database"}, "values": {"gap_slope_with_pressure_meV_per_GPa": 93.1, "gap_slope_with_log_volume_eV": -3.66, "least_direct_gap_slope_with_log_volume_eV": -1.81, "hydrostatic_bulk_modulus_GPa": 39.3}, "ground_state": {"method": "r²SCAN+rVV10", "program": "dft", "energy_above_hull_meV_per_atom": 0, "band_gap_eV": 2.18, "magnetic_order": "none"}, "notes_on_the_results": {"notes": ["With 2% less and more volume (steps of 0.02 in ln V), and the shape and atoms relaxed, the pressure changes by +0.82 and −0.75 GPa, which is a bulk modulus of 39.3 GPa. Each 1% of volume changes a by 0.40% and c by 0.20%.", "The r²SCAN+rVV10 gap changes by +72 meV when squeezed and by −74 meV when stretched, so dE/d ln V is −3.66 eV and dE/dP is 93.1 meV per GPa.", "The least direct gap changes by +34 meV when squeezed and by −38 meV when stretched, so its dE/d ln V is −1.81 eV and its dE/dP is 46.1 meV per GPa."]}, "run_times": {"this_property": ["r²SCAN+rVV10 relaxation in a fixed cell, 5 runs (7 atoms, 245 k-points): from 7 s (2 steps) to 14 s (3 steps) on 16 vCPUs (AMD EPYC), summing to 53 s.", "r²SCAN+rVV10 single point with band energies, 3 runs (7 atoms, 4×4×4 k-mesh, bands at 46 k-points): 9 to 14 s each on 4 vCPUs (AMD EPYC), summing to 34 s.", "Together these used 16 vCPU-minutes."]}}